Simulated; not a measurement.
{"formula": "Ba4PbZr3O12", "space_group": "Im-3m", "property": "band gap", "method": {"name": "HSE06, without phonons or spin–orbit coupling, but for the values that name the coupling", "program": "dft", "known_error": "In our tests on 150 semiconductors to which it gave 1 to 4 eV, HSE06 missed the measured gap by 0.3 eV on average, and was up to about 1 eV too narrow in ionic ones."}, "notes": ["Whether the gap is direct is left open, since the calculated cell is nearly 4 copies of a smaller one, whose bands it folds together.", "The change that spin–orbit coupling makes to the gap is from HSE06 made self-consistent with it."], "values": {"band_gap_eV": 3.83, "gap_type": null, "least_direct_gap_eV": null, "band_gap_with_spin_orbit_eV": 3.85}, "structure": {"cell": {"a": 8.445}, "sites": [["Ba", "8c", 0.25, 0.25, 0.25], ["Pb", "2a", 0, 0, 0], ["Zr", "6b", 0, 0.5, 0.5], ["O", "12d", 0.25, 0, 0.5], ["O", "12e", 0.2546, 0, 0]], "relaxed_in": "r²SCAN", "starting_structure": "a calculated one from the Alexandria database"}, "ground_state": {"method": "r²SCAN", "program": "dft", "energy_above_hull_meV_per_atom": 1, "band_gap_eV": 2.81, "band_gap_with_spin_orbit_eV": 2.84, "magnetic_order": "none"}, "run_times": {"this_property": ["HSE06 single point (20 atoms, 32 k-points): 35 s on 16 vCPUs (Intel Xeon).", "HSE06 single point with band energies (20 atoms, 3×3×3 k-mesh, bands at 1 k-point): 23 s on 16 vCPUs (Intel Xeon).", "HSE06+SOC single point with band energies (20 atoms, 3×3×3 k-mesh, bands at 1 k-point): 84 s on 32 vCPUs (Intel Xeon).", "Together these used 60 vCPU-minutes."]}}